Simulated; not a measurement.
{"formula": "Hf3Cu2Ge3", "space_group": "Cmcm", "property": "optical response and colour of a metal", "method": {"name": "r²SCAN", "program": "dft", "known_error": "In our tests on 21 metals, its reflectance near 633 nm missed the measured one by 4 percentage points in the median, but by 19 to 28 in copper, TiN and AuAl₂, and in an earlier test by 38 in VN."}, "notes": ["The spectrum is that of independent particles, without local fields or spin–orbit coupling. The free electrons' damping isn't calculated, but taken as 0.1 eV. The transitions between bands are smeared by 0.1 eV, and their lifetimes, which would smooth peaks and dips, are left out.", "A reflectance is a flat surface's at normal incidence, and the colour is that of its mirror reflection in daylight. They and ε are means over polarisations. The film is free-standing and has that mean ε, and the sunlight is AM1.5G. The sphere is far smaller than the wavelength, and a value for a range is a mean over photon energy.", "r²SCAN puts the filled d bands of Cu too high, so any transitions from them begin too low, in a true metal by some tenths of an eV.", "The lowest plasmon is taken as the first energy at which ε₁ rises through zero with an ε₂ under 2, or under 5 if that zero is sharp. The strongest peak of energy loss can lie far higher. Over 8 eV ε₁ often grazes zero, so the plasmon can be many eV wide, and another zero could have counted. Its energy hasn't been tested against measurement."], "structure": {"cell": {"a": 3.861, "b": 10.12, "c": 13.391}, "sites": [["Hf", "4c", 0, 0.1358, 0.25], ["Hf", "8f", 0, 0.4357, 0.1164], ["Cu", "8f", 0, 0.2757, 0.6009], ["Ge", "4c", 0, 0.855, 0.25], ["Ge", "8f", 0, 0.1164, 0.0405]], "relaxed_in": "r²SCAN", "starting_structure": "a calculated one from the Alexandria database"}, "values": {"unscreened_plasma_energy_of_free_electrons_eV": 3.3, "least_unscreened_plasma_energy_over_polarisations_eV": 3.02, "polarisation_of_plasmon_and_onset": "along b", "lowest_plasmon_eV": 18.02, "interband_onset_eV": null, "reflectance_percent": {"450 nm": 48, "550 nm": 50, "633 nm": 51, "650 nm": 51}, "permittivity_at_633_nm": {"ε1": 4.5, "ε2": 20}, "interband_ε2": {"0.5 eV": 37, "0.75 eV": 29, "1 eV": 30, "1.25 eV": 29, "1.5 eV": 23, "2 eV": 20, "3 eV": 14, "5 eV": 11}, "colour_CIELAB": {"L*": 76, "a*": -1, "b*": 2, "C*": 2}, "sunlight_absorbed_by_an_opaque_piece_percent": 47, "daylight_through_a_10_nm_film_percent": 23, "width_of_hyperbolic_range_eV": 0.0, "absorption_of_a_small_sphere_in_water_um2_per_um3": {"400 to 700 nm": 13, "700 to 1350 nm": 5.0}, "mean_interband_ε2_from_800_to_2500_nm": 29}, "ground_state": {"method": "r²SCAN", "program": "dft", "energy_above_hull_meV_per_atom": 27, "magnetic_order": "none"}, "notes_on_the_results": {"notes": ["The free electrons' plasma energy is 3.30 eV (3.0 along a, 3.7 along b and 3.2 along c). The plasmon is given for light polarised along b, where the crystal conducts best. That polarisation's ε₁ first rises through zero at 0.87 eV, but with an ε₂ of 27 that is too damped to count as a plasmon. The lowest zero that is sharp, or has little loss, is the plasmon at 18.02 eV.", "For light polarised along b, the ε₂ of the transitions between bands is already over 1 at 0.3 eV, the lowest energy that is looked at, so no onset is given. A clear window, in which it stays under 1 just above the plasmon, is looked for only where the plasmon lies under 5 eV.", "The absorption of a small sphere of it in water has no strong, clear peak between 0.5 and 5 eV, but rises to 45 μm² per μm³ by 5 eV. The sphere's plasmon needs ε₁ near −3.5 and a small ε₂.", "From 5.27 eV to 5.69 eV, ε₁ is negative for one polarisation and positive for another, and that is the widest of several such stretches. But to count as hyperbolic it has to be larger in size than ε₂ in both, and no such range is 0.05 eV wide. Within that stretch it comes nearest at 5.44 eV, where ε is 0.93 + 10i along a, 0.14 + 10i along b and −0.75 + 11i along c."]}, "run_times": {"this_property": ["r²SCAN single point with independent-particle optics (16 atoms, 288 k-points, 144-point k-mesh for the optics, 269 bands, k·p interpolation between the k-points): 2.9 min on 16 vCPUs (Intel Xeon)."]}}